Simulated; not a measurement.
{"step": "SiHCl3* → SiCl3* + H*", "covered_by": "O*, 16 in the cell, or 12.9 a nm²", "face": "tetragonal WSi₂(112)", "about": "Part of a network of reactions for the thermal atomic layer deposition of WSi2 on itself. The slab was cut from the crystal at rev-vdW-DF2's lattice (a = 3.226, c = 7.858 Å), and is 8.4 Å thick, with its lowest 57% of atoms held and Si outermost. In rev-vdW-DF2 it had the lowest surface energy of 19 endings of 9 low-index faces that aren't polar, each in its smallest cell, at chemical potentials midway between those of the film's equilibria with its two neighbouring solids. In rev-vdW-DF2's tests of this slab with Cl, CO and an adatom, a finer k-mesh than the energies' moved an energy of adsorption by up to 0.005 eV (0.3%), a wider cell (where the site was the same) by 0.04 eV (2.4%), and more held layers by 0.09 eV (5.5%), where the percentages are of those energies' mean size. Its outer atoms shift off their symmetric places, in patterns that lie within 0.02 eV a cell of one another. The film is taken to be this form of the crystal, though it may grow in another, or be amorphous.", "method": "Plane-wave PAW DFT in our DFT code. rev-vdW-DF2 made the structures and vibrations, from starts that learned potentials proposed, and r²SCAN+rVV10, optB88-vdW and RPBE are single points on those structures. optB88-vdW is close kin to rev-vdW-DF2, so their agreement shows little. RPBE has no dispersion, so it binds large fragments too weakly, to the slab and to each other. A star marks what is adsorbed. Energies are electronic, with no zero-point energy unless they say so. PET-MAD ran with D3 dispersion. The slab is W24Si60, with its lowest 48 atoms held, in a cell of 1.24 nm² by 27.5 Å, with a dipole correction. Its k-mesh is 2×2 shifted for structures and 3×3 for energies, which are extrapolated from a Gaussian smearing of 0.2 eV. Each energy had a search for lower electronic states. rev-vdW-DF2's also tested for a magnet, and the other methods have spin only where it found one. In a bond or a structure the slab's atoms are marked (s) and the layer's (l), and z is from the slab's highest atom under the layer alone. Atoms count as bonded within 1.22 times the sum of their covalent radii plus 0.1 Å, and hollows of different stacking aren't told apart. Wavenumbers are with the slab held still, so by the reduced mass the stretch of a bond to one of its atoms is too low, by up to about half where that atom is much the lighter. The layer is held still too, so the stretch of a heavy atom's bond to one of its light atoms can be several times too low. The layer's copies are spectators, and whatever the equation names is added to them. Every structure has that same count, which stay whole on the slab but are arranged anew, and its energy is taken against the layer alone, as its own search arranged it, which needn't be the lowest way. What is added can squeeze the spectators into the rest of a small cell, which can cost more than on a wide face at this coverage. Only a metal atom that is added, bare or in a complex, may bond to spectators, and not if one of its ligands is their like. Any other bond to one counts as another species, and so as another step. Whether such a layer would form, or last at a process's temperature, isn't tested here. Each reactant and product is at its lowest found, in a cell of its own with the whole layer. But SiHCl3* was sought by landing the free molecule, so a lower form may lie behind a barrier. A path may pass through such a form, and the values still count from the given one.", "the_layer_alone_in_rev-vdW-DF2": {"copies_by_their_bonds": {"O to 2 Si": 12, "O to 2 Si and 1 W": 3, "O to 1 Si and 1 W": 1}, "copies_under_a_slab_atom": 3, "it_rebuilds_the_face": "It moves atoms of the slab by up to about 1.7 Å."}, "search": "The learned potential PET-MAD began 18 scans and 40 guesses with the bonds half made, tried tops in 112 further arrangements of the spectators, and refined the lowest. DFT tried 3 of its lowest paths, and a lower one may exist. Moves between sites, of the spectators too, are taken to be faster than the step.", "known_errors": ["Against 15 barriers of small molecules on Ru, Rh, Ir and NiAl, derived from measurements (three are those of functionals that match molecular beams, one of them RPBE), the mean absolute error was 0.41 eV (46% of the mean size) in rev-vdW-DF2, 0.50 (55%) in r²SCAN+rVV10, 0.35 (39%) in optB88-vdW and 0.16 (18%) in RPBE. On average rev-vdW-DF2 put the 7 from the gas 0.56 eV (77%) too low, the 5 splittings on the surface 0.29 eV (31%) too low and the 3 recombinations 0.28 eV (22%) too high. In rev-vdW-DF2, 29 differences between them of over 0.2 eV (0.87 on average) were 58% off, and 86% had the right sign. So rev-vdW-DF2 missed our pass mark (0.2 eV and 25%, with differences under 50% off and 85% right in sign). RPBE met it. Trends between faces are barely tested. No measured case had a halogen, a precursor or a large ligand, or was on Mo or a silicide.", "That check is of clean faces. Among spectators only two values were checked, water's binding among O on Ru and CO's barrier to burning among O on Rh (with 0.44 of a layer, against the measured 0.5), and the mean absolute error was 0.18 eV (20% of the mean size) in rev-vdW-DF2, 0.33 (37%) in r²SCAN+rVV10, 0.18 (21%) in optB88-vdW and 0.27 (30%) in RPBE. These are too few for a pass.", "A lower arrangement may exist. A fragment that is no step's reactant has seldom had such a start.", "Of 161 random states and tops on covered faces, a search twice as long from another seed found one lower by over 0.1 eV for 29 (18%), by 1.12 eV at most, and only a higher one for 25. It found one for 1 of the 2 that had none.", "In 14 random cases with no spin in the narrower cells, VASP's r²SCAN+rVV10 gave the saddles' heights over their two ends within 0.008 eV of this program's on average (1.0% of their mean size), and 0.04 eV at worst."], "outcome": "The top is a saddle that was converged on DFT's forces, with a negative curvature along its mode. DFT relaxations from its two sides gave the structures before and after it. Those could stop at 0.05 eV/Å, so either may be a shelf and no true minimum.", "top_above_the_reactants_eV": {"covered": {"rev-vdW-DF2": 1.21, "r²SCAN+rVV10": 1.25, "optB88-vdW": 1.26, "RPBE": 1.56, "range": "0.35 eV, 27% of their mean size (0.05 eV without RPBE)"}, "clean": {"rev-vdW-DF2": 0.46, "r²SCAN+rVV10": 0.52, "optB88-vdW": 0.51, "RPBE": 0.64}}, "top_above_the_free_molecule_eV": {"covered": {"rev-vdW-DF2": 0.71, "r²SCAN+rVV10": 0.69, "optB88-vdW": 0.6, "RPBE": 1.82, "range": "1.22 eV, 128% of their mean size (0.11 eV without RPBE)", "signs": "agree"}, "clean": {"rev-vdW-DF2": 0.06, "r²SCAN+rVV10": 0.11, "optB88-vdW": 0.01, "RPBE": 0.86}}, "top_above_the_products_eV": {"covered": {"rev-vdW-DF2": 1.56, "r²SCAN+rVV10": 1.72, "optB88-vdW": 1.58, "RPBE": 1.56, "range": "0.16 eV, 10% of their mean size (0.16 eV without RPBE)"}, "clean": {"rev-vdW-DF2": 1.76, "r²SCAN+rVV10": 1.99, "optB88-vdW": 1.79, "RPBE": 1.9}}, "reaction_energy_eV": {"covered": {"rev-vdW-DF2": -0.34, "r²SCAN+rVV10": -0.47, "optB88-vdW": -0.32, "RPBE": 0.0, "range": "0.47 eV, 166% of their mean size (0.15 eV without RPBE)", "signs": "too near zero to tell"}, "clean": {"rev-vdW-DF2": -1.3, "r²SCAN+rVV10": -1.46, "optB88-vdW": -1.28, "RPBE": -1.26}}, "rise_of_the_top_from_the_clean_face_eV": {"rev-vdW-DF2": 0.65, "r²SCAN+rVV10": 0.58, "optB88-vdW": 0.59, "RPBE": 0.96, "range": "0.38 eV, 55% of their mean size (0.07 eV without RPBE)", "signs": "agree"}, "rates": {"about": "By transition-state theory, at kT/h over the highest in free energy of the top and the two sides, with no tunnelling, diffusion or count of equivalent paths. Where two fragments meet, a constant is per site, and is to be multiplied by both coverages. The adsorbate's atoms vibrate harmonically on a rigid slab, with imaginary modes and those under 50 cm⁻¹ raised to that, which understates the entropy of what is loosely bound. They leave out the layer's own vibrations and the entropy of its arrangements.", "°C": [200, 300, 400], "forward": {"rev-vdW-DF2_zero_point_change_to_the_top_eV": -0.1, "rev-vdW-DF2_prefactor_over_the_top_at_300_°C_per_s": "2.7e+12", "log10_rate_constant_per_s": {"rev-vdW-DF2": [0.5, 2.6, 4.1], "r²SCAN+rVV10": [0.1, 2.3, 3.9], "optB88-vdW": [0.0, 2.2, 3.8], "RPBE": [-3.2, -0.4, 1.5], "range": [3.7, 3.0, 2.6], "range_without_RPBE": [0.5, 0.4, 0.3]}}, "backward": {"rev-vdW-DF2_zero_point_change_to_the_top_eV": -0.05, "rev-vdW-DF2_prefactor_over_the_top_at_300_°C_per_s": "1.6e+13", "log10_rate_constant_per_s": {"rev-vdW-DF2": [-2.9, -0.1, 1.9], "r²SCAN+rVV10": [-4.7, -1.5, 0.7], "optB88-vdW": [-3.1, -0.2, 1.8], "RPBE": [-3.0, -0.1, 1.9], "range": [1.8, 1.4, 1.2], "range_without_RPBE": [1.8, 1.4, 1.2]}}, "from_the_gas": {"about": "Of an ideal gas that is trapped at every collision, and then either leaves or takes this step, on 15 sites a nm². It assumes a free way to where the path begins, which may be a ready hole in the layer, so the real chance may be orders of magnitude lower.", "collisions_per_site_and_s_at_10_Pa": [6900.0, 6300.0, 5800.0], "log10_chance_per_collision_if_the_way_in_is_free": {"rev-vdW-DF2": [-10.9, -9.5, -8.5], "r²SCAN+rVV10": [-10.8, -9.4, -8.4], "optB88-vdW": [-9.8, -8.6, -7.7], "RPBE": [-22.8, -19.3, -16.9], "range": [13.0, 10.7, 9.2], "range_without_RPBE": [1.1, 0.9, 0.8]}}}, "in_rev-vdW-DF2": {"apart": {"SiHCl3*": "no bond to the slab", "SiCl3*": "Si to 1 Si; Cl to 1 Si", "H*": "H to 1 W"}, "along_the_path": {"before": {"eV_against_the_top_on_the_structures_mesh": -1.16, "parting_Si2–H3_Å": 1.5, "bonded": "no bond to the slab"}, "top": {"eV_against_the_top_on_the_structures_mesh": 0.0, "parting_Si2–H3_Å": 2.15, "bonded": "Cl to 1 Si; H to 1 Si and 1 W"}, "after": {"eV_against_the_top_on_the_structures_mesh": -1.32, "parting_Si2–H3_Å": 3.24, "bonded": "Si to 1 Si; H to 1 Si and 1 W"}}, "at_the_top": {"bonds_to_the_slab_Å": {"Cl1–Si(s)": [2.39], "H3–Si(s)": [1.64], "H3–W(s)": [2.13]}, "own_bonds_Å": {"Cl1–Si2": 2.26, "Si2–Cl4": 2.06, "Si2–Cl5": 2.07}, "bader_charge_e": -0.68, "bader_charges_e": {"Cl1": -0.67, "Si2": 1.85, "H3": -0.48, "Cl4": -0.7, "Cl5": -0.69}, "work_function_eV": {"the_layer_alone": 5.9, "with_it": 5.93}, "wavenumbers_cm-1": "706i 40 53 63 79 98 134 153 188 230 355 500 534 711 1510", "to_the_nearest_spectators_Å": ["Cl1–O(l) 2.85", "Cl1–O(l) 3.00", "Si2–O(l) 3.02"], "structure_Å": "Cl1 0.00 0.00 2.10; Si2 -2.24 0.33 2.17; H3 -2.44 1.04 0.15; Cl4 -2.37 1.92 3.48; Cl5 -2.86 -1.35 3.21; Si(s) 0.85 0.39 -0.09; W(s) -2.19 1.75 -1.84; Si(s) -3.66 0.09 -0.39; O(l) 2.32 0.77 0.63; O(l) -0.12 1.77 -0.32; O(l) -4.89 0.34 0.72"}}, "notes": ["In RPBE the reactant lies above the free molecule at this structure, so barriers and rates from that state mean little there."], "doubts": ["Some of these results are doubtful; see the notes after them."], "notes_on_the_results": {"doubts": ["SiHCl3*, with the layer, moves an atom of the slab by about 1.69 Å, so it doesn't simply lie on the face as that was cut.", "SiCl3*, with the layer, moves an atom of the slab by about 1.69 Å, so it doesn't simply lie on the face as that was cut.", "H*, with the layer, moves an atom of the slab by about 1.67 Å, so it doesn't simply lie on the face as that was cut.", "The top, with the layer, moves an atom of the slab by about 1.7 Å, so it doesn't simply lie on the face as that was cut."]}, "run_times": ["a search for a fragment's layers with the learned potential PET-MAD (113 atoms): 4,256 s on 16 vCPUs (AMD EPYC).", "anneals by molecular dynamics, and relaxations with a learned potential, and not DFT (100 atoms): 118 s on one shared H100.", "relaxations with a learned potential, and not DFT (100 atoms): 2 s on one shared H100.", "rev-vdW-DF2 relaxation of a slab in our DFT code, 3 runs (100 atoms): 63 to 137 s each on 16 vCPUs (AMD EPYC).", "rev-vdW-DF2 single point on a slab in our DFT code, with a search for lower electronic states, 4 runs (100 to 105 atoms): 39 to 299 s each on 16 vCPUs (AMD EPYC, Intel Xeon).", "a search for a fragment's poses with the learned potential PET-MAD (89 atoms): 519 s on 16 vCPUs (AMD EPYC).", "a search for a step's saddles with the learned potential PET-MAD, 2 runs (89 to 105 atoms): 657 to 1,916 s each on 16 vCPUs (AMD EPYC, Intel Xeon).", "a search for a fragment's poses among spectators with the learned potential PET-MAD (105 atoms): 973 s on 16 vCPUs (AMD EPYC).", "rev-vdW-DF2 search for a saddle and its ends in our DFT code, with the learned potential PET-MAD choosing the steps (105 atoms): 675 s on 16 vCPUs (AMD EPYC).", "r²SCAN+rVV10 single point on a slab in our DFT code, with a search for lower electronic states, 2 runs (100 to 105 atoms): 160 to 198 s each on 16 vCPUs (AMD EPYC, Intel Xeon).", "optB88-vdW single point on a slab in our DFT code, with a search for lower electronic states, 2 runs (100 to 105 atoms): 42 to 50 s each on 16 vCPUs (AMD EPYC).", "RPBE single point on a slab in our DFT code, with a search for lower electronic states, 2 runs (100 to 105 atoms): 56 to 95 s each on 16 vCPUs (AMD EPYC, Intel Xeon).", "rev-vdW-DF2 force constants of an adsorbate by finite differences in our DFT code (105 atoms): 393 s on 16 vCPUs (AMD EPYC)."]}